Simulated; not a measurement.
{"formula": "MnPd3Cu4", "space_group": "I4/mmm", "property": "electric field gradients and quadrupole couplings", "method": {"name": "r²SCAN", "program": "our DFT code", "known_error": "In our tests on 74 crystals, none a known magnet or with a U, 83 quadrupole couplings lay typically 10% from the measured ones, but small ones can be far off, and in four salts with nearly degenerate d orbitals Fe's Mössbauer splittings were mostly 1.6 to 3 times too large."}, "notes": ["The gradients are for atoms at rest. Vzz is the tensor's principal value of largest size. A coupling is the size of eQVzz/h, for the isotope's tabulated quadrupole moment Q (Stone, IAEA, INDC(NDS)-0833, 2021). A site's number counts its element's sites in the structure's order.", "The gradients are those of the magnetic state, whose order, uneven filling of the orbitals or slight distortion can give a site a gradient or an asymmetry that the structure's symmetry forbids. Where it makes a site's atoms differ, the largest is given. An NQR line leaves out the hyperfine field of that order, which would split it.", "The remaining notes are on the crystal's structure and ground state.", "r²SCAN can give a metal moments that are too large, or that the real one lacks, and can choose the wrong order."], "caution": "Some of these results are doubtful; see the notes after them.", "values": {"sites": {"Mn": {"Vzz_1e21_V_per_m2": 2.05, "asymmetry": 0.0, "isotope": "55Mn", "quadrupole_coupling_size_MHz": 16.4, "highest_NQR_line_MHz": 4.92}, "Pd1": {"Vzz_1e21_V_per_m2": -1.95, "asymmetry": 0.0, "isotope": "105Pd", "quadrupole_coupling_size_MHz": 31.2, "highest_NQR_line_MHz": 9.35}, "Pd2": {"Vzz_1e21_V_per_m2": 3.64, "asymmetry": 0.0, "isotope": "105Pd", "quadrupole_coupling_size_MHz": 58.1, "highest_NQR_line_MHz": 17.4}, "Cu": {"Vzz_1e21_V_per_m2": 1.74, "asymmetry": 0.36, "Vzz_axis": "at right angles to c", "isotope": "63Cu", "quadrupole_coupling_size_MHz": 9.23, "highest_NQR_line_MHz": 4.71}}}, "structure": {"cell": {"a": 3.887, "c": 14.038}, "sites": [["Mn", "2a", 0, 0, 0], ["Pd", "2b", 0, 0, 0.5], ["Pd", "4e", 0, 0, 0.2506], ["Cu", "8g", 0, 0.5, 0.126]], "relaxed_in": "r²SCAN", "starting_structure": "a calculated one from the Alexandria database"}, "ground_state": {"method": "r²SCAN", "program": "our DFT code", "energy_above_hull_meV_per_atom": 64, "magnetic_order": "antiferromagnetic", "kind_of_order_is_decided_in_this_method": false}, "notes_on_the_results": {"notes": ["By Löwdin's projections, Cu's d orbitals hold 9.77 electrons, and dxy + dx²−y² − (dxz + dyz)/2 − dz² is 0.00, with z along the axis of Vzz. These counts move charge from anions to cations, so they compare only between sites with like neighbours, and to about 0.03 electron. A positive imbalance makes Vzz more positive, but uneven p orbitals, which aren't counted, often outweigh it.", "The gradient at Pd1 and Pd2 is what is left of large parts that cancel. In our repeats of gradients over 0.3 × 10²¹ V/m² that passed our other checks, our DFT code's and VASP's sizes differed by over a quarter at 3 of 36 sites of Pd and 12 of 55 of Pt.", "At Mn, Pd1 and Pd2, a coarser mesh of k-points may change the gradient by up to a quarter, or by 0.04 × 10²¹ V/m² where it is small.", "The remaining notes are on the crystal's structure and ground state.", "Another structure of this formula, one from Alexandria in space group Immm, lies 48 meV per atom below the crystal.", "The magnetic order is undecided, since the lowest states are too close to rank with confidence."]}, "run_times": {"this_property": ["Our DFT code, r²SCAN single point with electric field gradients, 2 runs (16 atoms, spin-polarised): 35 s (486 k-points) and 49 s (864 k-points) on 16 vCPUs (Intel Xeon).", "Our DFT code, r²SCAN single point (16 atoms, 486 k-points, spin-polarised): 52 s on 16 vCPUs (Intel Xeon).", "Together these used 36 vCPU-minutes."]}}